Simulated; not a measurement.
{"formula": "Sc5SiSe4", "space_group": "I4/m", "property": "optical response and colour of a metal", "method": {"name": "r²SCAN", "program": "dft", "known_error": "In our tests on 21 metals, its reflectance near 633 nm missed the measured one by 4 percentage points in the median, but by 19 to 28 in copper, TiN and AuAl₂, and in an earlier test by 38 in VN."}, "notes": ["The spectrum is that of independent particles, without local fields or spin–orbit coupling. The free electrons' damping isn't calculated, but taken as 0.1 eV. The transitions between bands are smeared by 0.1 eV, and their lifetimes, which would smooth peaks and dips, are left out.", "A reflectance is a flat surface's at normal incidence, and the colour is that of its mirror reflection in daylight. They and ε are means over polarisations. The film is free-standing and has that mean ε, and the sunlight is AM1.5G. The sphere is far smaller than the wavelength, and a value for a range is a mean over photon energy. The dip is the lowest clear local minimum from 390 to 750 nm, and its place is only rough.", "The lowest plasmon is taken as the first energy at which ε₁ rises through zero with an ε₂ under 2, or under 5 if that zero is sharp. The strongest peak of energy loss can lie far higher. Over 8 eV ε₁ often grazes zero, so the plasmon can be many eV wide, and another zero could have counted. Its energy hasn't been tested against measurement."], "values": {"unscreened_plasma_energy_of_free_electrons_eV": 4.08, "least_unscreened_plasma_energy_over_polarisations_eV": 3.7, "polarisation_of_plasmon_and_onset": "along c", "lowest_plasmon_eV": 18.15, "interband_onset_eV": null, "reflectance_percent": {"450 nm": 32, "550 nm": 32, "633 nm": 26, "650 nm": 25}, "permittivity_at_633_nm": {"ε1": 5.6, "ε2": 5.7}, "dip_in_reflectance": {"wavelength_nm": 720, "reflectance_percent": 21}, "interband_ε2": {"0.5 eV": 19, "0.75 eV": 8.7, "1 eV": 5.2, "1.25 eV": 3.6, "1.5 eV": 3.6, "2 eV": 5.8, "3 eV": 7.3, "5 eV": 7.1}, "colour_CIELAB": {"L*": 62, "a*": -5, "b*": -1, "C*": 5}, "sunlight_absorbed_by_an_opaque_piece_percent": 56, "daylight_through_a_10_nm_film_percent": 48, "width_of_hyperbolic_range_eV": 0.0, "absorption_of_a_small_sphere_in_water_um2_per_um3": {"400 to 700 nm": 16, "700 to 1350 nm": 18}, "mean_interband_ε2_from_800_to_2500_nm": 6.5}, "structure": {"cell": {"a": 8.669, "c": 5.45}, "sites": [["Sc", "2a", 0, 0, 0], ["Sc", "8h", 0.2149, 0.4056, 0], ["Si", "2b", 0, 0, 0.5], ["Se", "8h", 0.0971, 0.6974, 0]], "relaxed_in": "r²SCAN", "starting_structure": "a calculated one from the Alexandria database"}, "ground_state": {"method": "r²SCAN", "program": "dft", "energy_above_hull_meV_per_atom": 4, "magnetic_order": "none"}, "notes_on_the_results": {"notes": ["The free electrons' plasma energy is 4.08 eV (3.7 across c and 4.7 along c). The plasmon is given for light polarised along c, where the crystal conducts best. That polarisation's ε₁ first rises through zero at 1.53 eV, but with an ε₂ of 3.7 that is too damped to count as a plasmon. With such a loss a zero counts only if its width is under a fifth of its energy, and this one's width is 0.76 eV. The lowest zero that is sharp, or has little loss, is the plasmon at 18.15 eV.", "Up to 8 eV, the mean ε₂ of the transitions between bands has local peaks of 8.1 at 2.5 eV and 8.0 at 5.4 eV. For light polarised along c, the ε₂ of the transitions between bands is already over 1 at 0.3 eV, the lowest energy that is looked at, so no onset is given. A clear window, in which it stays under 1 just above the plasmon, is looked for only where the plasmon lies under 5 eV.", "At 633 nm, depending on the polarisation, it reflects 29% across c and 21% along c, a contrast of 8 points.", "Between 0.5 and 5 eV, a small sphere of it in water absorbs with its most prominent peak at 1.34 eV, where its cross-section for each volume is 37 μm² per μm³ and ε is −3.5 + 2.7i for the polarisation that absorbs most. The sphere's plasmon needs ε₁ near −3.5 and a small ε₂.", "From 7.23 eV to 7.57 eV, ε₁ is negative for one polarisation and positive for another, and that is the widest of several such stretches. But to count as hyperbolic it has to be larger in size than ε₂ in both, and no such range is 0.05 eV wide. Within that stretch it comes nearest at 7.48 eV, where ε is −0.23 + 5.9i across c and 0.64 + 6.9i along c."]}, "run_times": {"this_property": ["r²SCAN single point with independent-particle optics (10 atoms, 320 k-points, 84 empty bands): 79 min on 4 vCPUs (AMD EPYC)."]}}